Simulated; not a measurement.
{"formula": "Cs2Zn3RhF12", "space_group": "R-3m", "property": "Bader charges", "method": {"name": "r²SCAN, with Bader's analysis of the density", "program": "our DFT code", "known_error": "In our tests on over 100 crystals, our DFT code's and VASP's mean charges of an element differed by 0.01 e in the median, and by about 0.3 e at most, in perchlorates, where our DFT code's match a calculation with all the electrons."}, "notes": ["Sites are numbered by element in the order of the structure's list, and are given only where an element's atoms differ by 0.05 e or more.", "A Bader charge is not an oxidation state: in a salt it's usually smaller, and in an alloy it also counts how the atoms share the space.", "Our own script averages the atoms' charges, and gives any maximum of the density on a bond between two like atoms of a non-metal or metalloid to those atoms.", "Electrons between the atoms, as in an electride, count as an atom's unless the density has a maximum there.", "The remaining notes are on the crystal's structure and ground state.", "Without a U, r²SCAN can turn an insulating oxide or halide with moments into a metal.", "r²SCAN can give a metal moments that are too large, or that the real one lacks, and can choose the wrong order."], "caution": "The crystal's structure or ground state is in some doubt; see the notes after the results.", "values": {"mean_charges_e": {"Cs": 0.95, "Zn": 1.55, "Rh": 1.97, "F": -0.71}, "charges_of_unlike_sites_e": {"F1": -0.65, "F2": -0.77}, "mean_basin_volumes_Å3": {"Cs": 38.4, "Zn": 8.4, "Rh": 10.7, "F": 14.6}}, "structure": {"cell": {"a": 7.298, "c": 18.735}, "sites": [["Cs", "6c", 0, 0, 0.3883], ["Zn", "9d", 0.5, 0, 0.5], ["Rh", "3a", 0, 0, 0], ["F", "18h", 0.1277, 0.8723, 0.944], ["F", "18h", 0.1303, 0.8697, 0.1886]], "relaxed_in": "r²SCAN", "starting_structure": "a calculated one from the Alexandria database"}, "ground_state": {"method": "r²SCAN", "program": "our DFT code", "energy_above_hull_meV_per_atom": 29, "magnetic_order": "ferromagnetic", "kind_of_order_is_decided_in_this_method": false}, "notes_on_the_results": {"notes": ["The remaining notes are on the crystal's structure and ground state.", "The magnetic order is undecided, since the lowest states are too close to rank with confidence. The spins lie 7.3 Å or more apart and hardly couple, so they would be paramagnetic at all but the lowest temperatures.", "A distortion to a lower symmetry strains the crystal by up to 0.3% and shifts atoms by up to 0.04 Å, which is averaged out in the structure that is given.", "The ground state's Fermi level lies about 0.1 eV below a gap of about 2.3 eV, with 1 hole between them for every 18 atoms.", "The ground state leaves out spin–orbit coupling, which is strong on Rh, and can change or remove the moments, and with them the order and any gap."]}, "run_times": {"this_property": ["Our DFT code, r²SCAN single point with Bader charges (18 atoms, 300 k-points, spin-polarised): 36 s on 16 vCPUs (AMD EPYC)."]}}